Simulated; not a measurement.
{"formula": "PbCrTcO6", "space_group": "P312", "property": "refractive index and optical absorption", "method": {"name": "r²SCAN by independent particles, moved to HSE06's gap, without excitons, local fields, phonons or spin–orbit coupling", "program": "dft", "known_error": "We have no test on magnets, and in our tests on 54 other crystals with direct gaps over 1.2 eV, it missed the refractive index measured below the gap by 3% on average."}, "notes": ["Spin–orbit coupling, which is left out, may change the gap and this spectrum.", "The onsets share the error of HSE06's gap. In our tests on 44 magnetic insulators of 3d metals, HSE06 missed the measured gap, mostly an edge of absorption, by 0.7 eV on average, and was usually too wide.", "Coordinates of k are in the reciprocal axes of the conventional cell.", "The remaining notes are on the crystal's structure and ground state.", "r²SCAN can choose the wrong magnetic order, or give one to a crystal that really has none."], "caution": "Some of these results are doubtful; see the notes after them.", "values": {"refractive_index_at_long_wavelengths": 3.73, "electronic_permittivity": 14.0, "refractive_index_at_589_nm": 2.06, "refractive_index_at_589_nm_by_polarisation": {"across c": 1.45, "along c": 3.28}, "birefringence_at_long_wavelengths": 0.588, "birefringence_at_589_nm": 1.834, "abbe_number": null, "onset_of_direct_absorption_at_1_per_μm_eV": 0.8, "onset_above_band_gap_eV": 0.27, "onset_of_direct_absorption_at_10_per_μm_eV": 1.12, "direct_absorption_at_589_nm_per_μm": 21, "efficiency_of_an_ideal_solar_cell_0.5_μm_thick_by_direct_absorption_percent": 13.2}, "structure": {"cell": {"a": 5.123, "c": 5.176}, "sites": [["Pb", "1a", 0, 0, 0], ["Cr", "1d", "1/3", "2/3", 0.5], ["Tc", "1f", "2/3", "1/3", 0.5], ["O", "6l", 0.3876, 0.0053, 0.7034]], "relaxed_in": "r²SCAN", "starting_structure": "a calculated one from the Alexandria database"}, "ground_state": {"method": "r²SCAN", "program": "dft", "energy_above_hull_meV_per_atom": 79, "magnetic_order": "ferromagnetic"}, "notes_on_the_results": {"notes": ["Every transition is moved up by 0.62 eV, which makes the least direct gap 0.79 eV, as in HSE06. The band gap in HSE06 is 0.53 eV, and without phonons nothing is absorbed between the two.", "The transition across r²SCAN's least direct gap, at a point near k = (0.33, 0.33, 0.1), is weak: its Kane energy 2|p|²/m is 0.03 eV, as a mean over polarisations (0.00 across c and 0.10 along c). No transition at that point up to 3.0 eV higher has a mean Kane energy of 1 eV.", "Some polarisation reaches 1 per μm at 0.79 eV, and at 0.90 eV all of them do, a spread of 0.11 eV. By axis, it is first reached at 0.90 eV across c and 0.79 eV along c.", "Up to 8 eV, the mean ε₂, smoothed by 0.1 eV, has peaks of 25 at 1.4 eV, 6.4 at 2.5 eV, 5.8 at 3.9 eV and 6.1 at 7.4 eV.", "Light of 589 nm lies above the direct gap, so the index there is the real part of a complex one, which we haven't tested and which can change fast with the wavelength. The mean index rises by 0.5526 from 656 to 486 nm, for an Abbe number of 1.9, which doesn't count, since the crystal absorbs at or near those wavelengths.", "The mean indices, the absorption, its onsets and the efficiency are from n and k averaged over the three principal polarisations, whose permittivities are the eigenvalues of the complex tensor. The electronic permittivity is the mean of those eigenvalues in the static limit, and so needn't be the mean index squared. At 589 nm the three polarisations have indices of 1.45, 1.45 and 3.28, and coefficients 4πk/λ of 22, 22 and 17 per μm. Where the polarisations differ much, a real film or powder can be far from their mean, depending on its grains' size and orientation.", "Sunlight (AM1.5G) offers 65.8 mA/cm² above the band gap of 0.53 eV, of which a film 500 nm thick on a mirror, with no reflection at its front, absorbs 54.3 by direct transitions. With only the radiative loss of a perfect absorber with that gap, a film's efficiency would be 13.2%. That is as uncertain as the absorption near the edge.", "The shift exceeds the gap that it corrects, so the strength of the absorption near the edge is uncertain. Where that absorption is strong, the index is uncertain too, even at long wavelengths. In a magnet one shift for all transitions is crude, and those within an ion's own shell, which colour many such crystals, are missing. With Pb, spin–orbit coupling could lower the edge by anything from almost nothing to about 1.2 eV, and no value from this spectrum is corrected for that. If p, d or f levels of Pb form a band edge, spin–orbit coupling mixes them, which can brighten a weak or forbidden transition, though not one that parity forbids, and can shrink the spread between polarisations.", "HSE06 can hold up moments and open a false gap in a compound of a 4d or 5d metal that is really a metal, as many ruthenates and molybdates are.", "The remaining notes are on the crystal's structure and ground state.", "Without a U, the gap in r²SCAN of a compound with moments on an open d shell can be several times too narrow."]}, "run_times": {"this_property": ["HSE06 single point with band energies, 3 runs (9 atoms, 4×4×4 k-mesh, spin-polarised): from 22 s (bands at 5 k-points) to 60 s (bands at 3 k-points) on 16 vCPUs, summing to 2.2 min.", "PBEsol+U single point, 6 runs (9 atoms, 3×3×3 k-mesh, spin-polarised): 10 to 19 s each on 4 vCPUs (Intel Xeon), summing to 94 s.", "PBEsol+U search for the lowest filling of the orbitals (9 atoms, 3×3×3 k-mesh, spin-polarised, light settings): 70 s on 4 vCPUs (Intel Xeon).", "r²SCAN single point with independent-particle optics (9 atoms, 8×8×8 k-mesh, 78 bands, k·p interpolation between the k-points, spin-polarised): 2.8 min on 4 vCPUs (Intel Xeon).", "r²SCAN single point with independent-particle optics (9 atoms, 8×8×8 k-mesh, 1 k-point for the optics, 21 empty bands, spin-polarised): 2.7 min on 4 vCPUs (Intel Xeon).", "Together these used 68 vCPU-minutes."]}}